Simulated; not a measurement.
{"formula": "C13H10Cl2N2PtS", "space_group": "P-1", "property": "refractive index and optical absorption", "method": {"name": "r²SCAN+rVV10 by independent particles, moved to HSE06's gap, without excitons, local fields, phonons or spin–orbit coupling", "program": "dft", "known_error": "In our tests on three crystals of molecules or rare-gas atoms the refractive index was 6 to 9% too high, partly because their relaxed cells are denser than the measured ones."}, "notes": ["If p, d or f levels of Pt form a band edge, spin–orbit coupling mixes them, which can brighten a weak or forbidden transition, though not one that parity forbids, and can shrink the spread between polarisations.", "The onsets rest on HSE06's gap, which is too narrow in such crystals, and leave out excitons, which lower a real edge and so take back much of that error, or reverse it. In our two tests, that gap lay 0.3 and 0.4 eV above the measured edge of absorption.", "Coordinates of k are in the reciprocal axes of the conventional cell."], "caution": "The crystal's structure or ground state is in some doubt; see the notes after the results.", "structure": {"cell": {"a": 7.171, "b": 8.645, "c": 11.03, "alpha": 105.21, "beta": 91.78, "gamma": 97.08}, "sites": [["N", "2i", 0.222, 0.0852, 0.0086], ["N", "2i", 0.2647, 0.9413, 0.9732], ["H", "2i", 0.0817, 0.4432, 0.3649], ["H", "2i", 0.0863, 0.4622, 0.8508], ["H", "2i", 0.1346, 0.3671, 0.1361], ["H", "2i", 0.1851, 0.9712, 0.3872], ["H", "2i", 0.229, 0.3696, 0.9401], ["H", "2i", 0.2818, 0.3657, 0.7835], ["H", "2i", 0.2549, 0.0881, 0.7873], ["H", "2i", 0.3255, 0.9682, 0.5664], ["H", "2i", 0.4098, 0.6909, 0.502], ["H", "2i", 0.4405, 0.5369, 0.6618], ["Pt", "2i", 0.2816, 0.8117, 0.0936], ["C", "2i", 0.1144, 0.3239, 0.3183], ["C", "2i", 0.1309, 0.2101, 0.3856], ["C", "2i", 0.1422, 0.2807, 0.1909], ["C", "2i", 0.1746, 0.0554, 0.3308], ["C", "2i", 0.1874, 0.1266, 0.1341], ["C", "2i", 0.2047, 0.0112, 0.2037], ["C", "2i", 0.2275, 0.436, 0.8688], ["C", "2i", 0.2953, 0.9681, 0.7582], ["C", "2i", 0.3063, 0.8798, 0.847], ["C", "2i", 0.3333, 0.8993, 0.6351], ["C", "2i", 0.3594, 0.7243, 0.8118], ["C", "2i", 0.3817, 0.7432, 0.5992], ["C", "2i", 0.397, 0.6563, 0.6878], ["S", "2i", 0.3913, 0.6198, 0.9287], ["Cl", "2i", 0.0958, 0.2629, 0.5454], ["Cl", "2i", 0.3095, 0.682, 0.2495]], "relaxed_in": "r²SCAN+rVV10", "starting_structure": "a measured one from the Crystallography Open Database"}, "values": {"refractive_index_at_long_wavelengths": 2.11, "electronic_permittivity": 4.46, "refractive_index_at_589_nm": 2.41, "refractive_index_at_589_nm_by_polarisation": {"at 23° from a": 1.72, "at 27° from b": 2.33, "at 42° from c": 3.0}, "birefringence_at_long_wavelengths": 0.799, "birefringence_at_589_nm": 1.285, "abbe_number": null, "onset_of_direct_absorption_at_1_per_μm_eV": 2.31, "onset_above_band_gap_eV": 0.03, "onset_of_direct_absorption_at_10_per_μm_eV": 2.55, "direct_absorption_at_589_nm_per_μm": 0, "efficiency_of_an_ideal_solar_cell_0.5_μm_thick_by_direct_absorption_percent": 15.7}, "ground_state": {"method": "r²SCAN+rVV10", "program": "dft", "energy_above_hull_meV_per_atom": 338, "magnetic_order": "none"}, "notes_on_the_results": {"notes": ["Every transition is moved up by 0.72 eV, which makes the least direct gap 2.31 eV, as in HSE06. The band gap in HSE06 is 2.28 eV, and without phonons nothing is absorbed between the two.", "The transition across r²SCAN+rVV10's least direct gap, at the zone-boundary point k = (0, 0.5, 0), is weak: its Kane energy 2|p|²/m is 0.08 eV, as a mean over polarisations. The first transition at that point whose mean Kane energy is 1 eV or more lies 1.01 eV higher.", "Some polarisation reaches 1 per μm at 2.31 eV, and at 2.64 eV all of them do, a spread of 0.34 eV. The first polarisation lies at 30° from c and the last at 22° from a, 87° apart.", "Up to 9 eV, the mean ε₂, smoothed by 0.1 eV, has 5 peaks, of which the lowest in energy and the most prominent are 4.6 at 2.7 eV, 3.7 at 3.4 eV, 3.5 at 5.4 eV and 4.3 at 6.6 eV.", "The mean index rises by 0.8282 from 656 to 486 nm, for an Abbe number of 1.7, which doesn't count, since the crystal absorbs at or near those wavelengths.", "Sunlight (AM1.5G) offers 9.3 mA/cm² above the band gap of 2.28 eV, of which a film 500 nm thick on a mirror, with no reflection at its front, absorbs 8.6. With only the radiative loss of a perfect absorber with that gap, a film's efficiency would be 15.7%.", "The remaining notes are on the crystal's structure and ground state.", "Its volume ends 5% smaller than in the measured structure from which it began. The calculation leaves out thermal and zero-point expansion.", "In our tests on crystals of molecules, so narrow a gap in r²SCAN+rVV10 was typically 25 to 40% narrower than HSE06's."]}, "run_times": {"this_property": ["HSE06 single point with band energies (58 atoms, 18 k-points, bands at 7 k-points): 72 s on 32 vCPUs (Intel Xeon).", "r²SCAN+rVV10 single point with independent-particle optics (58 atoms, 32 k-points, 271 bands, k·p interpolation between the k-points): 73 s on 16 vCPUs (Intel Xeon).", "r²SCAN+rVV10 single point with independent-particle optics (58 atoms, 32 k-points, 1 k-point for the optics, 87 empty bands): 58 s on 16 vCPUs (Intel Xeon).", "Together these used 73 vCPU-minutes."]}}